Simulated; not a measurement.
{"formula": "YPS4", "space_group": "I4_1/acd", "property": "point defect", "of": {"defect": "Zr on Y's site", "site": ["Y", "8a", 0, 0.25, 0.375]}, "method": {"name": "r²SCAN supercell at one k-point, searched from several starting structures in PBEsol, corrected for its size, and set against HSE06's band edges", "program": "VASP 6.6.1, with our DFT code for the band edges and the permittivity, and pydefect 0.10.1 for the correction"}, "notes": ["Where Zr has a partly filled d or f shell, its levels are less sure, since r²SCAN misplaces such a shell.", "The remaining notes are on the crystal's structure and ground state.", "The gap in r²SCAN is typically 20 to 30% too narrow, by our tests."], "caution": "Some of these results are doubtful; see the notes after them.", "values": {"host_band_gap_eV": 3.21, "stable_charges": [1, 0, -1, -3], "transition_levels": [{"charges": "+1/0", "above_valence_band_eV": 2.26, "below_conduction_band_eV": 0.95}, {"charges": "0/-1", "above_valence_band_eV": 2.55, "below_conduction_band_eV": 0.65}, {"charges": "-1/-3", "above_valence_band_eV": 2.89, "below_conduction_band_eV": 0.32}], "formation_energy_with_fermi_level_at_valence_band_top_eV": {"+1": -0.76, "0": 1.5, "-1": 4.06, "-2": 7.12, "-3": 9.83}, "formation_energy_with_fermi_level_in_mid_gap_eV": 0.85, "growth_for_these_energies": {"favours_the_defect": "most", "chemical_potentials_from_elements_at_0_K_eV": {"Zr": -4.47, "Y": -5.52}, "in_equilibrium_with": ["solid ZrS₂ from the Materials Project", "solid ZrP₂S₆ from the Materials Project"]}, "unpaired_electrons": {"+1": 0, "0": 1, "-1": 0, "-3": 0}, "capture_of_a_carrier": {"charge_before": 0, "captures": "hole", "zero_phonon_line_eV": 2.26, "relaxation_energy_eV": 0.54, "mean_phonon_energy_meV": 23, "huang_rhys_factor": 23.6, "classical_barrier_to_nonradiative_capture_eV": 1.35, "emission_peak_if_radiative_eV": 1.72, "emission_width_at_300_K_eV": 0.41}}, "structure": {"origin_choice": 2, "cell": {"a": 10.74, "c": 19.095}, "sites": [["Y", "8a", 0, 0.25, 0.375], ["Y", "8b", 0, 0.25, 0.125], ["P", "16e", 0.0377, 0, 0.25], ["S", "32g", 0.0661, 0.0043, 0.8391], ["S", "32g", 0.0882, 0.1133, 0.0034]], "relaxed_in": "r²SCAN", "starting_structure": "a measured one from the Crystallography Open Database"}, "ground_state": {"method": "r²SCAN", "program": "our DFT code", "energy_above_hull_meV_per_atom": 0, "magnetic_order": "none"}, "notes_on_the_results": {"notes": ["Charges from +1 to −3 were calculated, in a supercell of 48 atoms whose images lie 10.7 Å apart. There, at one mean-value k-point, away from Γ, VASP relaxed 20 defect structures with PBEsol, and then, with r²SCAN, the best at each charge that the defect held. A relaxation stops, often at its first step in the second functional, once it is predicted to gain under 4 meV more in the first or 8 meV in the second, and that gain is counted. One that runs out of steps may have up to 50 meV left. The size correction (after Kumagai and Oba) uses a static permittivity of 10.3 to 11.8 by axis. Of two sites it is on the one that is lowest at a charge of +1, by 0.20 eV in PBEsol. Its other charges were started only there, and on another site its levels may differ.", "Aligned by the mean electrostatic potential, HSE06's valence-band top lies 0.41 eV below r²SCAN's, and its conduction-band bottom 0.23 eV above r²SCAN's, whose gap is 2.57 eV with the supercell's settings. Unless it is said below, a deep level stays put while those edges move, so its depth changes by that edge's shift.", "The level (−1/−3) takes more than one electron at once (negative U), and there the charge −2 lies 0.18 eV higher.", "At a charge of +1, it has 8 S at 2.66 to 2.88 Å, where Y had 8 S at 2.82 to 3.01 Å. At a charge of 0, with one unpaired electron and 78% of the atoms' spin on one Zr, it has 7 S at 2.65 to 2.87 Å, where Y had 8 S at 2.82 to 3.01 Å (of which 1 S is now 3.96 Å away), and lies 0.3 Å off the site. At a charge of −1, it has 7 S at 2.38 to 2.92 Å, where Y had 8 S at 2.82 to 3.01 Å (of which 1 S is now 3.95 Å away), and lies 0.4 Å off the site. At a charge of −3, it has 7 S at 2.50 to 2.83 Å, where Y had 8 S at 2.82 to 3.01 Å (of which 1 S is now 4.25 Å away), and lies 0.3 Å off the site, and 2 S atoms have moved 1.0 to 1.1 Å off their sites.", "At a charge of 0 the defect can capture a hole from the valence-band top, which frees 2.26 eV. The atoms then move, by 6.8 amu^½ Å in mass-weighted distance, and give 0.54 eV to phonons, so the emission peaks at 1.72 eV. Of that relaxation, 0.17 eV is the correction for the cell's size, mostly for the ions' polarisation beyond it. The motion and its forces are only those within the cell. By the forces that set off that motion, the phonons' mean energy is 23 meV, and so the Huang–Rhys factor is 24. That makes the band 0.26 eV wide at half its height in the cold, and 0.41 eV at 300 K. The two states' parabolas cross 1.3 eV up, which is the classical barrier to capture without light. Any error in HSE06's gap passes into these energies. Stiff modes rule the phonons' mean energy, so the Huang–Rhys factor is a lower bound. This isn't the light of a transition within Zr's own d or f shells, which wasn't calculated. The hole is taken from its band's edge, though by this method it first traps itself in this crystal, by 0.20 eV, which would lower the zero-phonon line by as much. In our tests in GaN, this method's emission peaks were 0.15 to 0.9 eV too low.", "With the Fermi level less than 0.76 eV above the valence-band top its energy is below zero, so it would form until it had pushed the Fermi level back.", "By this method, the last electron at a charge of −3 is bound hardly more deeply, if at all, than one that traps itself in the perfect crystal, which gains perhaps 0.21 eV with its self-interaction avoided. So it may belong or pass to the host, and that charge may not be stable. Each charge's spin was chosen at a k-point that splits degenerate levels, and in PBEsol unless another came close there, so a higher one may be the true one. Only the nearest neighbours are listed, so longer bonds may be left out. HSE06 often makes so wide a gap too narrow, by a few tenths of an eV or, in the widest, by over 2 eV, so levels may lie further from one edge or both than is given, and one just inside the true gap may be missed. The edges' error also passes into the formation energies of charged states, and of those with a shallow or localised carrier.", "The remaining notes are on the crystal's structure and ground state.", "Only estimates put some other structures of this formula higher, so one may still be lower. They rest on stored DFT results in our DFT code's r²SCAN+rVV10, shifted by a fit to the scale of our DFT code's r²SCAN. Only the shift depends on structures that a learned potential relaxed."], "on_the_method": {"known_error": "Twenty donors' levels were 0.15 eV from measured ones on average, but the seven deeper than 0.1 eV were 0.4 off and the worst 1.4; formation energies were 0.5 eV off for Schottky and Frenkel pairs, nearly all in halides, and a like calculation of neutral oxygen vacancies was 0.8 eV off."}}, "run_times": {"this_property": ["Our DFT code, r²SCAN single point (48 atoms, 16 k-points): 24 s on 4 vCPUs (Intel Xeon).", "Our DFT code, HSE06 single point with band energies (48 atoms, 2×2×2 k-mesh, bands at 2 k-points): 3.5 min on 32 vCPUs (Intel Xeon).", "Our DFT code, r²SCAN single point with band energies (48 atoms, 16 k-points, bands at 4 k-points): 15 s on 16 vCPUs (Intel Xeon).", "Our DFT code, r²SCAN DFPT Γ-point phonons, permittivity and Born charges with their ground state (48 atoms, 16 k-points, further k-points of its own for the field's response): 2.5 min on 16 vCPUs (AMD EPYC).", "pydefect, finite-size charge corrections, 23 runs: 2 to 3 s each on 4 vCPUs (AMD EPYC), summing to 65 s.", "Its runs, timed or not, include those on the perfect crystal, and any on an element, but not those behind its hull of competing phases."]}}